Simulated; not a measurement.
{"formula": "BaNd2ZnO5", "space_group": "I4/mcm", "property": "phonon spectrum", "method": {"name": "harmonic phonons by finite displacements in r²SCAN", "program": "Our DFT code for the forces and phonopy 4.13 for the interpolation, with our own scripts for the force constants and sums", "known_error": "In our tests of r²SCAN on insulators without moments, the highest optical frequency at Γ, without any longitudinal shift, was typically 1.3% from the measured one (91 crystals) and the entropy at 298 K 1.2% (62), with nine in ten within about 6 and 4%, but one soft polar mode was 30% too low."}, "notes": ["The force constants are from frozen waves at 4 distinct wavevectors, on a superlattice that is at least 13 Å across.", "The LO–TO splitting is from Born charges and ε∞ found by perturbation theory in our DFT code with r²SCAN.", "The optical frequencies at Γ are without the shift of the longitudinal modes.", "The sums over the modes are given whether or not the crystal survives to each temperature, and leave out anharmonicity and thermal expansion.", "The sums also lack the part of the 4f electrons that are held in the core.", "An instability between the calculated wavevectors could be missed, as could a weak one to a uniform strain.", "The Debye temperature is that of a Debye spectrum with the same mean frequency, and can lie far from the usual one, which rests on the sound waves.", "The dispersion's lines are in the reciprocal axes of the conventional cell, and run from Γ up to the wave that doubles the primitive cell. A point with * is interpolated, which is least sure for the lowest branches, and can make a real mode imaginary. At ζ = 0 the longitudinal modes have their shift for that direction.", "Wavevectors q are in the reciprocal axes of the conventional cell.", "Our tests of these vibrations against measurement had no crystal with a partly filled 4f shell in the core.", "The remaining notes are on the crystal's structure and ground state.", "Nd is calculated as trivalent, with its 4f electrons held in the core, so their moment and levels are left out. Its PAW file is pslibrary's, regenerated with an added f projector that was set by agreement with VASP.", "The gap in r²SCAN is usually too narrow, but the 4f levels that are left out, above all Pr's and Tb's, can really lie inside a wide gap, and make the real one narrower still."], "structure": {"cell": {"a": 6.771, "c": 11.561}, "sites": [["Ba", "4a", 0, 0, 0.25], ["Nd", "8h", 0.1726, 0.6726, 0], ["Zn", "4b", 0, 0.5, 0.25], ["O", "4c", 0, 0, 0], ["O", "16l", 0.1442, 0.6442, 0.3687]], "relaxed_in": "r²SCAN", "starting_structure": "a measured one from the Crystallography Open Database"}, "values": {"has_imaginary_modes": false, "highest_frequency_cm-1": 673, "optical_frequencies_at_gamma_cm-1": [76, 76, 82, 86, 100, 100, 100, 100, 108, 120, 147, 147, 152, 156, 165, 165, 169, 178, 181, 181, 183, 204, 204, 208, 215, 215, 222, 222, 244, 257, 263, 264, 267, 282, 282, 293, 325, 325, 362, 370, 395, 405, 405, 500, 500, 576, 577, 577, 615, 628, 649], "highest_longitudinal_frequency_at_gamma_cm-1": 657, "frequencies_at_zone_boundary_cm-1": {"q = (1/2, 0, 1/2)": [67, 67, 75, 75, 97, 97, 100, 100, 111, 111, 116, 116, 131, 131, 136, 136, 152, 152, 160, 160, 183, 183, 190, 190, 205, 205, 222, 222, 223, 223, 229, 229, 248, 248, 267, 267, 303, 303, 333, 333, 369, 369, 386, 386, 412, 412, 500, 500, 580, 580, 603, 603, 654, 654], "q = (0, 0, 1)": [69, 69, 79, 79, 86, 86, 86, 92, 112, 113, 116, 118, 118, 136, 147, 147, 148, 148, 160, 169, 183, 183, 183, 183, 193, 193, 208, 212, 222, 223, 228, 256, 256, 280, 280, 286, 311, 323, 323, 327, 337, 337, 361, 408, 418, 418, 499, 499, 560, 573, 573, 648, 661, 673], "q = (1/2, 1/2, 0)": [76, 80, 81, 83, 86, 95, 98, 101, 107, 110, 112, 120, 122, 139, 150, 153, 157, 158, 159, 162, 164, 168, 186, 186, 187, 198, 202, 216, 222, 223, 236, 237, 238, 255, 269, 290, 303, 312, 312, 332, 358, 360, 387, 393, 414, 448, 500, 501, 566, 568, 569, 626, 638, 673]}, "dispersion_cm-1": {"(ζ, 0, 0)": {"ζ = 0": [0, 0, 0, 76, 76, 82, 86, 100, 100, 100, 101, 108, 120, 147, 150, 152, 156, 165, 165, 169, 178, 181, 183, 194, 204, 208, 215, 215, 217, 222, 244, 257, 263, 264, 267, 282, 282, 293, 306, 325, 362, 370, 395, 401, 405, 440, 500, 500, 576, 577, 615, 624, 628, 649], "ζ = 1/2*": [62, 65, 82, 83, 88, 95, 96, 105, 107, 115, 116, 122, 125, 132, 134, 137, 149, 154, 154, 158, 170, 190, 199, 200, 204, 205, 209, 218, 219, 231, 232, 235, 242, 243, 255, 295, 297, 318, 324, 335, 346, 379, 391, 391, 394, 429, 501, 501, 568, 587, 595, 618, 641, 663], "ζ = 1": [69, 69, 79, 79, 86, 86, 86, 92, 112, 113, 116, 118, 118, 136, 147, 147, 148, 148, 160, 169, 183, 183, 183, 183, 193, 193, 208, 212, 222, 223, 228, 256, 256, 280, 280, 286, 311, 323, 323, 327, 337, 337, 361, 408, 418, 418, 499, 499, 560, 573, 573, 648, 661, 673]}, "(ζ, ζ, 0)": {"ζ = 0": [0, 0, 0, 76, 76, 82, 86, 100, 100, 100, 101, 108, 120, 147, 150, 152, 156, 165, 165, 169, 178, 181, 183, 194, 204, 208, 215, 215, 217, 222, 244, 257, 263, 264, 267, 282, 282, 293, 306, 325, 362, 370, 395, 401, 405, 440, 500, 500, 576, 577, 615, 624, 628, 649], "ζ = 1/4*": [49, 50, 79, 82, 84, 84, 91, 93, 109, 110, 116, 118, 125, 131, 140, 146, 152, 160, 163, 169, 170, 179, 184, 190, 202, 209, 213, 220, 221, 221, 223, 233, 247, 268, 274, 275, 298, 304, 313, 347, 349, 373, 385, 391, 407, 447, 500, 501, 572, 573, 594, 625, 633, 661], "ζ = 1/2": [76, 80, 81, 83, 86, 95, 98, 101, 107, 110, 112, 120, 122, 139, 150, 153, 157, 158, 159, 162, 164, 168, 186, 186, 187, 198, 202, 216, 222, 223, 236, 237, 238, 255, 269, 290, 303, 312, 312, 332, 358, 360, 387, 393, 414, 448, 500, 501, 566, 568, 569, 626, 638, 673]}, "(0, 0, ζ)": {"ζ = 0": [0, 0, 0, 76, 76, 82, 86, 100, 100, 100, 100, 120, 129, 147, 147, 152, 156, 165, 165, 169, 178, 181, 181, 183, 204, 204, 215, 215, 222, 222, 231, 244, 257, 263, 267, 282, 282, 292, 325, 325, 362, 370, 395, 399, 405, 405, 500, 500, 577, 577, 615, 628, 649, 657], "ζ = 1/2*": [42, 42, 78, 82, 82, 86, 89, 91, 91, 110, 110, 118, 130, 131, 149, 149, 155, 155, 158, 171, 180, 180, 189, 190, 190, 193, 204, 204, 236, 237, 243, 243, 245, 282, 282, 284, 285, 286, 324, 324, 354, 366, 377, 404, 411, 411, 499, 499, 575, 575, 579, 648, 659, 659], "ζ = 1": [69, 69, 79, 79, 86, 86, 86, 92, 112, 113, 116, 118, 118, 136, 147, 147, 148, 148, 160, 169, 183, 183, 183, 183, 193, 193, 208, 212, 222, 223, 228, 256, 256, 280, 280, 286, 311, 323, 323, 327, 337, 337, 361, 408, 418, 418, 499, 499, 560, 573, 573, 648, 661, 673]}}, "density_of_states": {"bin_width_cm-1": 40, "percent_of_modes": [0, 6, 16, 13, 11, 13, 6, 6, 5, 5, 4, 0, 4, 0, 5, 2, 4]}, "mean_frequency_cm-1": 261, "mean_frequency_by_element_cm-1": {"Ba": 100, "Nd": 145, "Zn": 206, "O": 350}, "debye_temperature_of_the_mean_frequency_K": 500, "widest_gap_cm-1": 59, "branch_groups": [{"branches": 46, "range_cm-1": [0, 448], "kinetic_energy_percent": {"O": 49, "Nd": 26, "Ba": 13, "Zn": 12}}, {"branches": 2, "range_cm-1": [499, 501], "kinetic_energy_percent": {"O": 95}}, {"branches": 6, "range_cm-1": [560, 673], "kinetic_energy_percent": {"O": 95}}], "zero_point_energy_meV_per_atom": 48.5, "vibrational_free_energy_meV_per_atom": {"50 K": 48, "100 K": 46, "200 K": 32, "298 K": 9, "600 K": -100, "1000 K": -302}, "vibrational_entropy_J_per_K_mol_atoms": {"50 K": 2.1, "100 K": 7.7, "200 K": 18.2, "298 K": 26.2, "600 K": 42.1, "1000 K": 54.5}, "isochoric_heat_capacity_J_per_K_mol_atoms": {"50 K": 4.8, "100 K": 11.6, "200 K": 18.5, "298 K": 21.3, "600 K": 23.9, "1000 K": 24.5}, "isochoric_specific_heat_at_298_K_J_per_g_K": 0.336, "mean_on_site_force_constant_N_per_m": {"Ba": 95, "Nd": 219, "Zn": 204, "O": 140}, "rms_displacement_along_one_axis_at_298_K_Å": {"Ba": 0.084, "Nd": 0.065, "Zn": 0.072, "O": 0.092}, "rms_displacement_along_one_axis_at_0_K_Å": {"Ba": 0.037, "Nd": 0.031, "Zn": 0.039, "O": 0.062}, "rms_displacement_by_axis_at_298_K_Å": {"Ba": {"c": 0.083, "perpendicular to c": 0.085}, "Nd": {"c": 0.07, "perpendicular to c": 0.063}, "Zn": {"c": 0.058, "perpendicular to c": 0.078}, "O": {"c": 0.088, "perpendicular to c": 0.094}}}, "ground_state": {"method": "r²SCAN", "program": "our DFT code", "energy_above_hull_meV_per_atom": 0, "magnetic_order_without_4f_moments": "none"}, "notes_on_the_results": {"notes": ["The zone's boundary is listed only where a wave doubles the cell. The softest mode there has 54% of its kinetic energy on Ba and 34% on Nd. Ba moves furthest."]}, "run_times": {"this_property": ["Our DFT code, r²SCAN single point, 13 runs (18 atoms, 4×4×4 k-mesh): 20 to 53 s each on 4 vCPUs (AMD EPYC), summing to 10 min.", "Our DFT code, r²SCAN single point, 29 runs (36 atoms, 32 k-points): 26 to 36 s each on 16 vCPUs (AMD EPYC), summing to 15 min.", "Our DFT code, r²SCAN DFPT permittivity and Born charges with their ground state (18 atoms, 32 k-points, 64-point k-mesh for the field's response in a reduced basis): 1.8 min on 16 vCPUs (AMD EPYC).", "phonopy, phonon spectrum and thermal properties from given force constants (18 atoms): 4 s on 4 vCPUs (AMD EPYC).", "phonopy, phonon density of states from given force constants (18 atoms): 3 s on 4 vCPUs (AMD EPYC).", "phonopy, phonon dispersion from given force constants (18 atoms): 2 s on 4 vCPUs (AMD EPYC).", "Together these used 5.1 vCPU-hours."]}}